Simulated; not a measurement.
{"formula": "Gd2O2Se", "space_group": "P6_3/mmc", "property": "relaxed structure and formation energy", "method": {"name": "r²SCAN", "program": "dft", "known_error": "On oxides and halides in our tests, it missed measured formation enthalpies by 0.07 eV per atom and volumes by 1% on average. Its competing phases and elements may have used any of our builds. Put on one zero, their energies agreed within 0.13 meV per atom in nine of ten, but about one magnetic run in fifty ended in another state."}, "notes": ["A learned potential took the relaxation's first steps, and DFT finished it. No distortion of lower symmetry was looked for, except any that an order of spins or orbitals brings, so the crystal may be unstable against one.", "The hull is built from a list of measured and predicted phases of these elements, in the same method. Most of those were relaxed by a learned potential and then loosely by DFT, which in a few left the potential's cell as it was.", "Its gap is called direct or indirect in the zone of the magnetic cell, which is twice as large as the crystal's primitive cell and folds its bands.", "The gap in r²SCAN is typically 20 to 30% too narrow, by our tests.", "r²SCAN can choose the wrong magnetic order, or give one to a crystal that really has none."], "values": {"formation_energy_eV_per_atom": -3.33, "energy_above_hull_meV_per_atom": 5, "cohesive_energy_eV_per_atom": 6.58, "band_gap_eV": 2.34, "gap_is_direct": true, "least_direct_gap_eV": 2.34, "density_g_per_cm3": 7.81, "volume_Å3_per_atom": 18.09, "magnetic_order": "antiferromagnetic", "kind_of_order_is_decided_in_this_method": true, "net_moment_μB_per_formula_unit": 0.0, "dimensions_of_bonding": 3, "is_polar": false, "nearest_neighbours_Å": {"Gd–O": 2.32, "Gd–Se": 3.01}, "neighbours": {"Gd": "4 O at 2.32 Å and 3 Se at 3.01 Å", "O": "4 Gd at 2.32 Å", "Se": "6 Gd at 3.01 Å"}, "shortest_distances_of_other_pairs_Å": {"Gd–Gd": 3.66}, "lowest_mixture_of_other_formulas": [{"formula": "Gd2O3", "space_group": "Ia-3", "share_of_atoms": 0.5, "formation_energy_eV_per_atom": -3.722, "structure_is_from": "the Materials Project"}, {"formula": "Gd2OSe2", "space_group": "Pnma", "share_of_atoms": 0.5, "formation_energy_eV_per_atom": -2.74, "structure_is_from": "the Materials Project"}], "energy_above_that_mixture_meV_per_atom": -99}, "measured": ["Measured on Gd2SeO2 (P-3m1): band gap 3.6 eV (powder).", "Measured on Gd2SeO2 (P-3m1): optical gap 3.6 eV (roughly, at an unstated temperature, on a powder).", "Measured on Gd2SeO2 (P-3m1): volume 17.81 Å³/atom (diffraction)."], "structure": {"cell": {"a": 3.883, "c": 13.855}, "sites": [["Gd", "4f", "1/3", "2/3", 0.1045], ["O", "4f", "1/3", "2/3", 0.5627], ["Se", "2b", 0, 0, 0.25]], "relaxed_in": "r²SCAN", "before_relaxation": {"source": "a calculated one from the Alexandria database", "space_group": "P6_3/mmc", "cell": {"a": 3.902, "c": 13.929}, "sites": [["Gd", "4f", "1/3", "2/3", 0.1046], ["O", "4f", "1/3", "2/3", 0.563], ["Se", "2b", 0, 0, 0.25]]}}, "notes_on_the_results": {"notes": ["Through its 4 O and 3 Se, Gd shares a face with 1 Gd, edges with 9 Gd, and corners with 6 Gd.", "The formation energy is relative to ferromagnetic hcp Gd, O₂ molecules and trigonal Se.", "The crystal lies 5 meV per atom above another structure of this formula, a measured one (COD 2310835) in space group P-3m1. That structure has a formation energy of −3.336 eV per atom and 18.1 Å³ per atom, and is listed with 5 atoms in its primitive cell. On its own mesh of k-points, that structure's gap is 2.5 eV in r²SCAN (a full calculation may find another magnetic order, and a gap that differs by about 1 eV)."]}, "run_times": {"relaxation_and_ground_state": ["The learned potential PET-OMat, first guess at the structure, which DFT may not use (10 atoms): 12 s on 4 vCPUs (Intel Xeon).", "r²SCAN single point, 11 runs (spin-polarised): from 10 s (10 atoms, 72 k-points, light settings) to 38 s (20 atoms, 36 k-points, light settings) on 4 vCPUs (Intel Xeon), summing to 3.9 min.", "r²SCAN single point (20 atoms, 150 k-points, spin-polarised): 13 s on 16 vCPUs (Intel Xeon).", "r²SCAN relaxation (10 atoms, 72 k-points, spin-polarised, 6 steps): 32 s on 4 vCPUs (Intel Xeon).", "r²SCAN single point with band energies, 2 runs (20 atoms, 150 k-points, spin-polarised): 18 s (bands at 5 k-points) and 36 s (bands at 76 k-points) on 16 vCPUs (Intel Xeon).", "Together these used 37 vCPU-minutes."]}}